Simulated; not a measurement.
{"property": "adsorption energy", "adsorbate": "SiH2(NMe2)2", "adsorbate_name": "bis(dimethylamino)silane", "adsorbate_formula": "C4H14N2Si", "surface": "bare Ru(0001)", "series": ["Adsorption of the dimethylaminosilanes on bare Ru(0001), changing the number of amino groups", "Adsorption of the disubstituted silanes, SiH2X2, on bare Ru(0001), changing the group X", "Adsorption of SiH2(NMe2)2 on the close-packed faces of bare metals, changing the metal", "Adsorption of SiH2(NMe2)2 on the metals, nitrides and oxides that meet in selective deposition, changing the surface", "Adsorption of SiH2(NMe2)2 on Ru(0001), changing how the surface is ended"], "definition": "The energy of the slab with one adsorbate, less those of the relaxed clean slab and the free adsorbate, so that a negative one means binding. It has no zero-point, thermal or spin–orbit term.", "method": "Plane-wave PAW DFT, with a dipole correction and Gaussian smearing of 0.2 eV, extrapolated to none. r²SCAN+rVV10 relaxed the slabs at a cutoff of 570 eV with a shifted 2×2 mesh, and their energies are single points with a shifted 3×3 mesh. rev-vdW-DF2 and vdW-DF2 each relaxed the lowest structure and its references again, with no search of its own (so a looser form may be lower in it) and with the slab scaled to its own lattice, at 510 eV (570 for vdW-DF2). The free adsorbate is in a box, at Γ with 0.01 eV of smearing, relaxed from a conformer that the learned potential OrbMol chose. The DFT code's cutoffs are the middle of a smooth edge, and its single points have its search for lower electronic states. The slab's runs have no spin.", "slab": "The slab was cut from the bulk crystal, with 4 atomic layers. The lowest 2 are held at the bulk's places. Its cell has 64 Ru, and one adsorbate on one side, which is 0.99 per nm².", "search": "The learned potential PET-MAD with D3 and another learned potential proposed poses from 240 starts and 48 further moves. DFT took a few steps in 13 trials, and went on to relax 8. The search was for the whole molecule, and didn't look for its reactions, whose products may lie much lower. Starts were put in contact, so a barrier may lie between the gas and a structure here.", "known_errors": "Against 16 measured energies of NH₃ and small organic molecules on Cu, Ag, Au and Pt, r²SCAN+rVV10 failed our check. It missed them by 0.22 eV on average (31% of their mean), always binding too strongly, and changes between like cases by 0.22 eV (42%). The other methods' errors in the energies were 11% in rev-vdW-DF2, 34% in vdW-DF2 and 55% in RPBE (4 cases). None of those adsorbates had Si. Against the RPA on its own structures, on Cu, Ru, Mo and TiN, r²SCAN+rVV10 bound molecules more strongly by 0.42 eV on average (44%, in 38 cases), and atoms and radicals by 0.45 eV (12%, in 17). rev-vdW-DF2 did so by 21% and 13%. In 70 random cases, two searches that were at least as thorough as this one differed by over 0.05 eV in five (by up to 1.2 eV, or about 50%), and in a sixth only one of them found a minimum with the molecule whole. So a lower structure is missed in a few per cent or more. In 25 cases, 1.3 to 2 times the area moved the energy by 0.02 eV on average (1%), and 0.19 at most. On ten metallic faces two more held layers moved CO's and O's energies by 0.06 eV on average (2%), and by 0.13 at most.", "adsorption_energy_eV": {"r²SCAN+rVV10": -1.18, "rev-vdW-DF2": -0.99, "vdW-DF2": -0.71}, "agreement": "The 3 functionals agree on the sign. They span 0.47 eV, or 40% of r²SCAN+rVV10's value.", "lower_product_from_another_start": {"about": "So in r²SCAN+rVV10 the whole adsorbate is at best metastable. The barrier to this wasn't calculated and may be high, and other products may lie lower.", "binding": "It is split into C4H13N2Si (bonded to the surface's Ru) and H (bonded to the surface's Ru). Within the adsorbate 1 Si–H bond opened.", "energy_from_the_same_zero_eV": {"r²SCAN+rVV10": -4.22, "rev-vdW-DF2": -3.74, "vdW-DF2": -2.2}}, "log10_of_the_desorption_rate_per_s": {"about": "Only an estimate, which takes the binding energy for the barrier. Its prefactor of 1e16 per second is assumed, and could be off by two or three powers of ten. Each 0.1 eV of error in the energy is about another, and r²SCAN+rVV10 mostly binds too strongly, so the true rate is probably higher, and may lie outside the range. A reaction may come first.", "150 °C": {"r²SCAN+rVV10": 2, "range_over_the_functionals": [2, 8]}, "300 °C": {"r²SCAN+rVV10": 6, "range_over_the_functionals": [6, 10]}}, "in_r²SCAN+rVV10": {"geometry": {"about": "A bond here is a distance within 0.4 Å of the sum of two covalent radii, or 0.3 Å with H, and a partial one within about 0.7 Å.", "binding": "Its H is near enough to the surface's Ru for a long or partial bond.", "bonds_to_the_surface": {"adsorbate H (which had bonds to 1 C) to surface Ru": {"ang": [2.1], "bond_index_ICOBI": [0.06]}}, "height_of_its_lowest_C_over_the_outermost_Ru_ang": 3.2, "its_most_changed_bonds_free_and_adsorbed_ang": {"C–H": [[1.097, 1.13], [1.097, 1.13], [1.097, 1.128], [1.097, 1.128]], "Si–N": [[1.712, 1.732], [1.712, 1.729]], "C–N": [[1.448, 1.433], [1.448, 1.434], [1.446, 1.433], [1.446, 1.434]]}, "largest_move_in_the_slab_but_for_H_ang": {"Ru": 0.02}, "shortest_distance_to_its_periodic_images_ang": 4.17}, "parts_of_the_energy_eV": {"straining_the_slab": 0.02, "straining_the_adsorbate": 0.15, "between_its_periodic_images_without_the_slab": -0.01, "joining_the_two_in_those_shapes": -1.34}, "rVV10's_term_within_the_whole_eV": -0.68, "bader_charges_e": {"net_on_the_adsorbate's_atoms": 0.12, "at_its_closest_bonds_before_and_after": {"adsorbate H (which had bonds to 1 C)": [-0.02, -0.05], "surface Ru": [-0.06, -0.04]}}, "dipole_of_the_free_adsorbate_debye": 0.91, "work_function_clean_and_covered_eV": [5.15, 4.03], "d_band_centre_of_the_clean_site_from_the_fermi_level_eV": {"Ru": -1.59}, "structure": {"about": "In Å, from the slab's nearest atom, with z along the outward normal.", "cell_ang": [[10.788, 0.0, 0.0], [-5.394, 9.343, 0.0], [0.0, 0.0, 27.0]], "adsorbate": ["Si -2.70 0.02 4.49", "H -2.06 -1.07 5.26", "H -3.32 1.11 5.26", "C -3.97 -2.11 3.22", "N -4.02 -0.75 3.69", "C -5.17 -0.03 3.22", "H -3.15 -2.66 3.67", "H -4.92 -2.63 3.39", "H -3.80 -2.14 2.10", "H -6.10 -0.59 3.39", "H -5.24 0.96 3.67", "H -5.12 0.14 2.10", "C -0.24 0.06 3.19", "N -1.38 0.78 3.66", "C -1.45 2.13 3.19", "H 0.69 0.63 3.33", "H -0.16 -0.92 3.65", "H -0.32 -0.14 2.08", "H -2.26 2.69 3.66", "H -1.66 2.16 2.08", "H -0.50 2.66 3.33"], "nearest_atoms_of_the_slab": ["Ru 0.00 0.00 0.00", "Ru -1.36 2.36 0.00", "Ru -4.04 -2.33 0.00", "Ru -5.40 0.03 0.00", "Ru -2.70 0.01 -0.03", "Ru -4.05 2.36 -0.02", "Ru -1.35 -2.33 -0.02", "Ru -2.70 4.70 -0.02", "Ru 1.36 -2.33 -0.02", "Ru -6.75 2.36 -0.02", "Ru -2.70 -4.67 -0.02", "Ru -6.76 -2.33 -0.02", "Ru -5.40 -4.66 -0.02", "Ru -8.09 0.01 -0.02", "Ru 1.37 2.36 -0.02"]}}, "as_the_other_functionals_relaxed_it": {"rev-vdW-DF2": {"lattice_longer_by_percent": 0.5, "distance_from_its_H_to_Ru_ang": 2.16}, "vdW-DF2": {"lattice_longer_by_percent": 3.6, "binding": "No atom of it is within bonding distance of the surface, and it has no ordinary hydrogen bond.", "distance_from_its_H_to_Ru_ang": 2.48}}, "orbital_levels_from_the_vacuum_eV": {"about": "An empty level within 1.2 eV of the vacuum is left out.", "r²SCAN+rVV10": {"free_adsorbate": {"highest_filled": -5.19}}}, "runs_below": "They are those on the slab with its adsorbate, and any that ran out of memory. The references' had like inputs, and are left out with their warnings. The first steps were stopped after six on purpose, which the DFT code can call a failure.", "run_times": ["relaxations with a learned potential, and not DFT (85 atoms): 99 s on one shared H100.", "search for poses with the learned potential PET-MAD-S 1.6.0 and D3 (85 atoms): 801 s on 16 vCPUs (AMD EPYC).", "r²SCAN+rVV10 first steps from several poses in the DFT code, 4 runs (85 atoms): 587 to 1,031 s each on 8 vCPUs (AMD EPYC).", "r²SCAN+rVV10 relaxation, 8 runs (85 atoms): 62 to 1,251 s each on 8 vCPUs (AMD EPYC, Intel Xeon).", "r²SCAN+rVV10 single point, 2 runs (85 atoms): 568 to 603 s each on 8 vCPUs (AMD EPYC, Intel Xeon).", "rev-vdW-DF2 relaxation, 2 runs (85 atoms): 212 to 896 s each on 8 vCPUs (AMD EPYC, Intel Xeon).", "rev-vdW-DF2 single point, 2 runs (85 atoms): 85 to 266 s each on 8 vCPUs (AMD EPYC, Intel Xeon).", "vdW-DF2 relaxation, 2 runs (85 atoms): 193 to 1,854 s each on 8 vCPUs (AMD EPYC, Intel Xeon).", "vdW-DF2 single point, 2 runs (85 atoms): 151 to 166 s each on 8 vCPUs (AMD EPYC, Intel Xeon)."]}